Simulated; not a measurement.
{"formula": "LaAl3O6", "space_group": "C2/c", "property": "dielectric response", "method": {"name": "r²SCAN perturbation theory, at 0 K", "program": "dft", "known_error": "In our tests against measurements, in r²SCAN, electronic permittivities of main-group and closed-shell compounds were typically 4% too high (65 crystals), and static ones under 20 were 4% off (85, mostly measured at room temperature)."}, "notes": ["The indices and the reflectance, at normal incidence, hold well below the gap and above the vibrations, and the polarisability is by Clausius and Mossotti's relation. A single permittivity is a mean over directions, and the single index and the reflectance follow from the mean electronic permittivity. The principal indices are listed lowest first, and the birefringence is their spread.", "Tensors have x along a and y in the plane of a and b, and a Born tensor is that of the atom at its site's listed position, with a row for each direction of the field. An element's sites are numbered in the structure's order.", "The listed frequencies are harmonic, at Γ and transverse, with each degenerate set given once. Stability away from Γ wasn't calculated.", "The remaining notes are on the crystal's structure and ground state.", "The gap in r²SCAN is typically 20 to 30% too narrow, by our tests."], "caution": "Some of these results are doubtful; see the notes after them.", "values": {"static_permittivity": 10.7, "electronic_permittivity": 3.1, "ionic_permittivity": 7.6, "refractive_index": 1.76, "principal_refractive_indices": [1.729, 1.751, 1.798], "birefringence": 0.069, "reflectance_below_the_gap": 0.076, "electronic_polarisability_Å3_per_formula_unit": 12.8, "static_permittivity_tensor": [[12.1, 0, 3.0], [0, 9.35, 0], [3.0, 0, 10.7]], "electronic_permittivity_tensor": [[3.06, 0, -0.11], [0, 3.06, 0], [-0.11, 0, 3.16]], "born_charges_e": [{"site": "La", "mean": 3.91, "tensor": [[3.82, 0, -0.55], [0, 3.84, 0], [-0.57, 0, 4.06]]}, {"site": "Al1", "mean": 2.53, "tensor": [[2.37, 0, -0.34], [0, 2.33, 0], [-0.19, 0, 2.9]]}, {"site": "Al2", "mean": 2.67, "tensor": [[2.75, 0.38, 0.05], [0.35, 2.47, -0.14], [-0.03, -0.17, 2.79]]}, {"site": "O1", "mean": -1.98, "tensor": [[-1.89, -0.53, 0.28], [-0.55, -1.91, -0.29], [0.29, -0.26, -2.14]]}, {"site": "O2", "mean": -1.99, "tensor": [[-2.15, 0.07, -0.01], [0.06, -1.76, 0.3], [0, 0.3, -2.06]]}, {"site": "O3", "mean": -1.92, "tensor": [[-1.8, -0.08, 0.13], [-0.07, -1.89, -0.46], [0.12, -0.39, -2.06]]}], "infrared_active_frequencies_cm-1": [82, 128, 148, 203, 206, 266, 277, 279, 287, 332, 348, 353, 421, 435, 449, 472, 520, 535, 595, 597, 639, 720, 760, 846, 859, 944, 966], "permittivity_that_each_adds": [2.95, 0.04, 1.14, 0.2, 0.0, 0.05, 0.06, 0.06, 0.47, 0.41, 0.39, 0.07, 0.23, 0.12, 0.42, 0.0, 0.01, 0.01, 0.16, 0.05, 0.09, 0.18, 0.19, 0.16, 0.01, 0.05, 0.06], "other_optical_frequencies_cm-1": [18, 91, 109, 132, 135, 158, 201, 203, 219, 276, 285, 333, 336, 360, 366, 406, 408, 475, 501, 537, 541, 601, 651, 693, 725, 761, 842, 845, 931, 960], "highest_polar_longitudinal_frequency_cm-1": 1017}, "structure": {"cell": {"a": 10.785, "b": 8.888, "c": 6.23, "beta": 119.04}, "sites": [["La", "4e", 0, 0.1851, 0.25], ["Al", "4e", 0, 0.8084, 0.25], ["Al", "8f", 0.2042, 0.4411, 0.1754], ["O", "8f", 0.103, 0.2841, 0.0214], ["O", "8f", 0.1097, 0.0804, 0.6807], ["O", "8f", 0.1725, 0.4291, 0.4356]], "relaxed_in": "r²SCAN", "starting_structure": "a calculated one from the Alexandria database"}, "ground_state": {"method": "r²SCAN", "program": "dft", "energy_above_hull_meV_per_atom": 103, "magnetic_order": "none"}, "notes_on_the_results": {"notes": ["Of the 7.60 that the ions add to the mean permittivity, 2.95 comes from the vibration at 82 cm⁻¹ (kinetic energy 52% La, 29% O and 19% Al) and 1.14 from that at 148 cm⁻¹ (54% La, 25% O and 21% Al). The polar vibrations' mean frequency, weighted by what each adds and taken over inverse squares, is 121 cm⁻¹.", "The lowest optical vibration's kinetic energy is 69% La and 26% O, and the highest one's 75% O and 25% Al.", "The lowest frequency is too near zero to tell whether the crystal would distort, since for such a vibration a real one under 20 cm⁻¹ can't be told from an imaginary one.", "The structure's symmetry forbids piezoelectricity."]}, "run_times": {"this_property": ["r²SCAN DFPT Γ-point phonons, permittivity and Born charges with their ground state (20 atoms, 36 k-points, further k-points of its own for the field's response): 4.2 min on 4 vCPUs (AMD EPYC 7R43)."]}}